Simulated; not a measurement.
{"formula": "V2Ru5Ir", "space_group": "Amm2", "property": "Mössbauer parameters", "of": {"nucleus": "99Ru"}, "method": {"name": "r²SCAN", "program": "dft", "known_error": "In our tests its isomer shifts missed 11 measured ones by 0.06 mm/s on average, of a range of 1.9."}, "notes": ["The parameters are for atoms at rest. Velocities are for the γ ray of 89.4 keV. The coupling is eQVzz, for the excited level's tabulated quadrupole moment Q of +231 mb (Stone, IAEA, INDC(NDS)-0833, 2021). A site's number counts its element's sites in the structure's order.", "The hyperfine field rests on the calculated magnetic order, leaves out its orbital and dipolar parts, which can be as large, and isn't given as a value. In our tests on two oxides, with parallel spins, it was 0.9 and 2.9 times the measured one.", "The isomer shift is against Ru metal, from the density at the nucleus by a straight line that is fitted to the measured shifts of 11 sites. Four of those are complex ions, which we calculated in salts of our own choice. We haven't compared this nucleus's calculated couplings with measured ones.", "Spin–orbit coupling is left out, which can move the gradients at and beside Ir. In our tests it moved some heavy elements' by next to nothing, and Bi's in Bi₂Se₃ by over half.", "The gradients are those of the magnetic state, whose order, uneven filling of the orbitals or slight distortion can give a site a gradient or an asymmetry that the structure's symmetry forbids.", "The remaining notes are on the crystal's structure and ground state.", "r²SCAN can give a metal moments that are too large, or that the real one lacks, and can choose the wrong order."], "caution": "The crystal's structure or ground state is in some doubt; see the notes after the results.", "values": {"sites": {"Ru1": {"isomer_shift_mm_per_s": 0.05, "quadrupole_coupling_mm_per_s": 0.06, "Vzz_1e21_V_per_m2": 0.78, "asymmetry": 0.29, "Vzz_axis": "along a", "contact_hyperfine_field_T": null}, "Ru2": {"isomer_shift_mm_per_s": 0.04, "quadrupole_coupling_mm_per_s": 0.07, "Vzz_1e21_V_per_m2": 0.84, "asymmetry": 0.73, "Vzz_axis": "at 54° to its shortest bond (to V)", "contact_hyperfine_field_T": null}, "Ru3": {"isomer_shift_mm_per_s": 0.05, "quadrupole_coupling_mm_per_s": 0.09, "Vzz_1e21_V_per_m2": 1.18, "asymmetry": 0.76, "Vzz_axis": "along a", "contact_hyperfine_field_T": null}}, "mean_isomer_shift_mm_per_s": 0.05}, "structure": {"cell": {"a": 4.25, "b": 5.414, "c": 9.392}, "sites": [["V", "2a", 0, 0, 0], ["V", "2b", 0.5, 0, 0.3324], ["Ru", "2a", 0, 0, 0.4963], ["Ru", "4d", 0, 0.2439, 0.2485], ["Ru", "4e", 0.5, 0.2449, 0.0832], ["Ir", "2b", 0.5, 0, 0.8349]], "relaxed_in": "r²SCAN", "starting_structure": "a calculated one from the Open Quantum Materials Database"}, "ground_state": {"method": "r²SCAN", "program": "dft", "energy_above_hull_meV_per_atom": 45, "magnetic_order": "ferromagnetic"}, "notes_on_the_results": {"notes": ["At Ru1 the calculation gives a contact hyperfine field of +5.1 T, counted as positive along the crystal's net spin moment.", "At Ru2 the calculation gives a contact hyperfine field of +5.1 T, counted as positive along the crystal's net spin moment.", "At Ru3 the calculation gives a contact hyperfine field of +4.5 T, counted as positive along the crystal's net spin moment.", "By Löwdin's projections, Ru1's d orbitals hold 7.29 electrons, and dxy + dx²−y² − (dxz + dyz)/2 − dz² is +0.01, with z along the axis of Vzz; Ru2's d orbitals hold 7.28 electrons, and dxy + dx²−y² − (dxz + dyz)/2 − dz² is +0.01, with z along the axis of Vzz; Ru3's d orbitals hold 7.27 electrons, and dxy + dx²−y² − (dxz + dyz)/2 − dz² is +0.01, with z along the axis of Vzz. These counts move charge from anions to cations, so they compare only between sites with like neighbours, and to about 0.03 electron. A positive imbalance makes Vzz more positive, but uneven p orbitals, which aren't counted, often outweigh it.", "The remaining notes are on the crystal's structure and ground state.", "Another structure of this formula, one from Alexandria in space group Cm, lies 28 meV per atom below the crystal."]}, "run_times": {"this_property": ["r²SCAN single point with electric field gradients, 2 runs (8 atoms, spin-polarised): 90 s (1,728 k-points) and 6.5 min (3,510 k-points) on 16 vCPUs (Intel Xeon).", "r²SCAN single point (8 atoms, 864 k-points, spin-polarised): 93 s on 16 vCPUs (Intel Xeon).", "Together these used 2.6 vCPU-hours."]}}